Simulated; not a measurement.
{"formula": "CsLiMnS2", "space_group": "I-4m2", "property": "relaxed structure and formation energy", "method": {"name": "r²SCAN", "program": "dft", "known_error": "On compounds other than oxides and halides in our tests, it missed measured formation enthalpies by 0.06 eV per atom and volumes by 1.6% on average. Its competing phases and elements may have used any of our builds. Put on one zero, their energies agreed within 0.13 meV per atom in nine of ten, but about one magnetic run in fifty ended in another state."}, "notes": ["A learned potential took the relaxation's first steps, and DFT finished it. No distortion of lower symmetry was looked for, except any that an order of spins or orbitals brings, so the crystal may be unstable against one.", "The hull is built from a list of measured and predicted phases of these elements, in the same method. Most of those were relaxed by a learned potential and then loosely by DFT, which in a few left the potential's cell as it was.", "In our tests the cohesive energies of 22 transition metals missed by 0.4 eV per atom on average, and a compound carries its elements' errors in proportion.", "Our list of phases has no other structure of this formula, so none was compared.", "The relaxed crystal is itself among the listed phases, one from the Materials Project.", "Its gap is called direct or indirect in the zone of the magnetic cell, which is twice as large as the crystal's primitive cell and folds its bands.", "r²SCAN can choose the wrong magnetic order, or give one to a crystal that really has none."], "caution": "Some of these results are doubtful; see the notes after them.", "values": {"formation_energy_eV_per_atom": -1.42, "energy_above_hull_meV_per_atom": 0, "cohesive_energy_eV_per_atom": 3.7, "band_gap_eV": 2.47, "gap_is_direct": false, "least_direct_gap_eV": 2.75, "density_g_per_cm3": 3.58, "volume_Å3_per_atom": 24.03, "magnetic_order": "antiferromagnetic", "kind_of_order_is_decided_in_this_method": true, "net_moment_μB_per_formula_unit": 0.0, "dimensions_of_bonding": 3, "is_polar": false, "nearest_neighbours_Å": {"Li–S": 2.43, "Mn–S": 2.43, "Cs–S": 3.68}, "neighbours": {"Cs": "8 S at 3.68 Å [CsS₈ cube]", "Li": "4 S at 2.43 Å and 4 Mn at 2.92 Å [LiS₄ tetrahedron, angles 106 to 117°]", "Mn": "4 S at 2.43 Å and 4 Li at 2.92 Å [MnS₄ tetrahedron, angles 106 to 117°]", "S": "2 Li at 2.43 Å, 2 Mn at 2.43 Å and 4 Cs at 3.68 Å"}, "lowest_mixture_of_other_formulas": [{"formula": "Cs2Mn3S4", "space_group": "Ibam", "share_of_atoms": 0.45, "formation_energy_eV_per_atom": -1.331, "structure_is_from": "the Materials Project"}, {"formula": "Li2S", "space_group": "Fm-3m", "share_of_atoms": 0.3, "formation_energy_eV_per_atom": -1.511, "structure_is_from": "the Materials Project"}, {"formula": "Cs2MnS2", "space_group": "Ibam", "share_of_atoms": 0.25, "formation_energy_eV_per_atom": -1.344, "structure_is_from": "the Materials Project"}], "energy_above_that_mixture_meV_per_atom": -32}, "structure": {"cell": {"a": 4.132, "c": 14.076}, "sites": [["Cs", "2a", 0, 0, 0], ["Li", "2c", 0, 0.5, 0.25], ["Mn", "2d", 0, 0.5, 0.75], ["S", "4e", 0, 0, 0.3405]], "relaxed_in": "r²SCAN", "before_relaxation": {"source": "a calculated one from the Materials Project", "space_group": "I-4m2", "cell": {"a": 4.164, "c": 14.133}, "sites": [["Cs", "2a", 0, 0, 0], ["Li", "2c", 0, 0.5, 0.25], ["Mn", "2d", 0, 0.5, 0.75], ["S", "4e", 0, 0, 0.3412]]}}, "notes_on_the_results": {"notes": ["Through its 4 S, Li shares edges with 4 Mn, and corners with 4 Li (Li–S–Li 117°). Through its 4 S, Mn shares edges with 4 Li, and corners with 4 Mn (Mn–S–Mn 117°). That count leaves out Cs.", "The formation energy is relative to bcc Cs, bcc Li, antiferromagnetic δ-Mn (lower in r²SCAN than its usual form) and orthorhombic S₈.", "Without a U, the gap in r²SCAN of a compound with moments on an open d shell can be several times too narrow."]}, "run_times": {"relaxation_and_ground_state": ["r²SCAN single point, 7 runs (spin-polarised): from 9 s (5 atoms, 72 k-points) to 27 s (10 atoms, 160 k-points) on 4 vCPUs (Intel Xeon), summing to 2.2 min.", "r²SCAN relaxation, 2 runs (spin-polarised, 5 steps): 13 s (5 atoms, 72 k-points) and 20 s (10 atoms, 36 k-points) on 4 vCPUs (Intel Xeon).", "r²SCAN single point with band energies, 2 runs (10 atoms, 160 k-points, spin-polarised): 11 s (bands at 22 k-points) and 18 s (bands at 63 k-points) on 16 vCPUs (Intel Xeon).", "r²SCAN single point with band energies (10 atoms, 160 k-points, bands at 7 k-points, spin-polarised): 28 s on 4 vCPUs (Intel Xeon).", "Together these used 21 vCPU-minutes."]}}